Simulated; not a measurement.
{"formula": "Rb4TeSe", "space_group": "P4/mmm", "property": "relaxed structure and formation energy", "method": {"name": "r²SCAN+rVV10", "program": "our DFT code"}, "notes": ["A learned potential took the relaxation's first steps, and DFT finished it. No distortion of lower symmetry was looked for, except any that an order of spins or orbitals brings, so the crystal may be unstable against one.", "The values with spin–orbit coupling rest on a further run, with no atom moved. All the others leave it out.", "The hull is built from a list of measured and predicted phases of these elements, in the same method. Most of those were relaxed by a learned potential and then loosely by DFT, which in a few left the potential's cell as it was.", "The formation energy is relative to bcc Rb, trigonal Te and trigonal Se.", "Our list of phases has no other structure of this formula, so none was compared.", "The gap in r²SCAN+rVV10 is typically 20 to 30% too narrow, by our tests.", "With spin–orbit coupling a gap in r²SCAN+rVV10 is usually too narrow, so it needn't be nearer the real one than the gap without."], "structure": {"cell": {"a": 5.806, "c": 8.261}, "sites": [["Rb", "4i", 0, 0.5, 0.2628], ["Te", "1a", 0, 0, 0], ["Se", "1d", 0.5, 0.5, 0.5]], "relaxed_in": "r²SCAN+rVV10", "before_relaxation": {"source": "a calculated one from the Open Quantum Materials Database", "space_group": "P4/mmm", "cell": {"a": 5.887, "c": 8.364}, "sites": [["Rb", "4i", 0, 0.5, 0.2615], ["Te", "1a", 0, 0, 0], ["Se", "1d", 0.5, 0.5, 0.5]]}}, "values": {"formation_energy_eV_per_atom": -1.218, "energy_above_hull_meV_per_atom": 13, "cohesive_energy_eV_per_atom": 2.64, "band_gap_eV": 2.11, "gap_is_direct": false, "least_direct_gap_eV": 2.13, "density_g_per_cm3": 3.27, "volume_Å3_per_atom": 46.41, "magnetic_order": "none", "formation_energy_with_spin_orbit_eV_per_atom": -1.216, "band_gap_with_spin_orbit_eV": 1.97, "least_direct_gap_with_spin_orbit_eV": 1.97, "dimensions_of_bonding": 3, "is_polar": false, "nearest_neighbours_Å": {"Rb–Se": 3.5, "Rb–Te": 3.62}, "neighbours": {"Rb": "2 Se at 3.50 Å and 2 Te at 3.62 Å [RbSe₂Te₂ tetrahedron]", "Te": "8 Rb at 3.62 Å [TeRb₈ cube]", "Se": "8 Rb at 3.50 Å [SeRb₈ cube]"}, "shortest_distances_of_other_pairs_Å": {"Rb–Rb": 3.92}, "lowest_mixture_of_other_formulas": [{"formula": "Rb2Te", "space_group": "Pnma", "share_of_atoms": 0.5, "formation_energy_eV_per_atom": -1.198, "structure_is_from": "the Materials Project"}, {"formula": "Rb2Se", "space_group": "Pnma", "share_of_atoms": 0.5, "formation_energy_eV_per_atom": -1.264, "structure_is_by_analogy": true}], "energy_above_that_mixture_meV_per_atom": 13}, "repeats": [{"of": "relaxation and ground state", "report": ["VASP relaxed Rb₄TeSe again in r²SCAN+rVV10, from our DFT code's structure but with its own starting spins, with VASP's own PAW files and energies of the elements. Our DFT code's values are in brackets.", "It has space group P4/mmm, with a = 5.814 Å (5.806 Å), c = 8.274 Å (8.261 Å).", "Formation energy: −1.217 eV per atom (−1.218).", "Volume: 46.61 Å³ per atom (46.41).", "Gap: 2.10 eV (2.11)."], "run_times": {"this_calculation": ["The learned potential PET-OMat, finite-difference Hessian to precondition DFT's relaxation, 2 runs (6 atoms): 7 to 10 s each on 4 vCPUs (AMD EPYC)."]}}], "notes_on_the_results": {"notes": ["The Rb₂Se in the mixture lies 3 meV per atom below a measured form, which is in space group Fm-3m (COD 1535077).", "The relaxed crystal is itself among the listed phases, one from OQMD.", "No moments survive from a start with parallel spins.", "The band gap is indirect, from M to Γ. The least direct gap lies at Γ."], "on_the_method": {"known_error": "On compounds with a large volume per atom in our tests, it missed measured formation enthalpies by 0.06 eV per atom and volumes by 1.7% on average. Its competing phases and elements may have used any of our builds. Put on one zero, their energies agreed within 0.13 meV per atom in nine of ten, but about one magnetic run in fifty ended in another state."}}, "run_times": {"relaxation_and_ground_state": ["The learned potential PET-MAD, first guess at the structure, which DFT may not use (6 atoms): 12 s on 4 vCPUs (AMD EPYC).", "Our DFT code, r²SCAN+rVV10 single point, 2 runs (6 atoms, 36 k-points): 3 s and 6 s (spin-polarised) on 4 vCPUs (AMD EPYC).", "Our DFT code, r²SCAN+rVV10 relaxation (6 atoms, 36 k-points, 5 steps): 7 s on 4 vCPUs (AMD EPYC).", "Our DFT code, r²SCAN+rVV10 relaxation (6 atoms, 150 k-points, 2 steps): 6 s on 16 vCPUs (Intel Xeon).", "Our DFT code, r²SCAN+rVV10 single point with band energies, 3 runs (6 atoms, 36 k-points): from 4 s (bands at 28 k-points) to 6 s (bands at 65 k-points) on 4 vCPUs (AMD EPYC), summing to 14 s.", "Our DFT code, r²SCAN+rVV10+SOC single point with band energies, 2 runs (6 atoms, 36 k-points): 3 s (with a search for the band edges over many further k-points) and 4 s (bands at 10 k-points) on 16 vCPUs (AMD EPYC).", "Together these used 6.3 vCPU-minutes."]}}